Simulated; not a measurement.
{"series": "Exchange of OMe in Zn(OMe)2 with a co-reactant, in the gas", "what_changes": "the co-reactant", "about": "These values are gathered from the members' own records, and the series may have further members that aren't given here. A pair of members is compared in the methods that have both. The methods disagree on it if two put it in opposite orders, each by more than any stated margin, and it's otherwise too close to tell if one is within that margin. Signs are counted likewise. A percentage is null where the mean size is within the margin. Agreement between methods doesn't show that they're right.", "quantities": [{"quantity": "the reaction's enthalpy at 298 K, in kJ/mol", "methods_and_checks": ["Single points, in Gaussian bases, on PBE0-D3(BJ) structures, with shared vibrational and spin–orbit terms. CCSD(T) is in a triple-zeta basis, with MP2's correction to quadruple zeta. A member may never have been made. The check that follows covers only the members that are marked as within it. On 30 measured exchange enthalpies (nearly all the mean, per ligand, of replacing all of a centre's halides, methyls or hydrides with HF or water), ωB97M-V is off by a mean of 5 kJ/mol (11%), and passes the marks that were set beforehand."], "members": [{"member": "HF, which leaves F on the centre and gives H–OMe", "ωB97M-V": -38.3, "PBE0-D3(BJ)": -35.8, "r²SCAN-D4": -36.7, "ωB97M(2)": -34.5, "CCSD(T)": -29.0}, {"member": "NH3, which leaves NH2 on the centre and gives H–OMe", "ωB97M-V": 8.6, "PBE0-D3(BJ)": 8.6, "r²SCAN-D4": 12.8, "ωB97M(2)": 10.6, "CCSD(T)": 10.3}, {"member": "H2O, which leaves OH on the centre and gives H–OMe", "ωB97M-V": -7.9, "PBE0-D3(BJ)": -7.0, "r²SCAN-D4": -6.6, "ωB97M(2)": -6.8, "CCSD(T)": -4.1}, {"member": "H2S, which leaves SH on the centre and gives H–OMe", "ωB97M-V": -64.3, "PBE0-D3(BJ)": -68.9, "r²SCAN-D4": -61.8, "ωB97M(2)": -60.9, "CCSD(T)": -58.6}], "agreement": {"margin": 4.0, "all methods": {"on_each_member's_sign": {"agree": 4, "disagree": 0}, "on_each_pair's_order": {"agree": 6, "disagree": 0}}, "PBE0-D3(BJ) against ωB97M-V": {"on_each_member's_sign": {"agree": 4, "disagree": 0}, "on_each_pair's_order": {"agree": 6, "disagree": 0}, "mean_difference": -0.3, "mean_absolute_difference_as_percent_of_the_mean_size": 6.7, "mean_absolute_difference_in_changes_between_members_as_percent_of_their_mean_size": 8.9}, "r²SCAN-D4 against ωB97M-V": {"on_each_member's_sign": {"agree": 4, "disagree": 0}, "on_each_pair's_order": {"agree": 6, "disagree": 0}, "mean_difference": 2.4, "mean_absolute_difference_as_percent_of_the_mean_size": 8.1, "mean_absolute_difference_in_changes_between_members_as_percent_of_their_mean_size": 3.9}, "ωB97M(2) against ωB97M-V": {"on_each_member's_sign": {"agree": 4, "disagree": 0}, "on_each_pair's_order": {"agree": 6, "disagree": 0}, "mean_difference": 2.57, "mean_absolute_difference_as_percent_of_the_mean_size": 8.6, "mean_absolute_difference_in_changes_between_members_as_percent_of_their_mean_size": 3.8}, "CCSD(T) against ωB97M-V": {"on_each_member's_sign": {"agree": 4, "disagree": 0}, "on_each_pair's_order": {"agree": 6, "disagree": 0}, "mean_difference": 5.12, "mean_absolute_difference_as_percent_of_the_mean_size": 17.2, "mean_absolute_difference_in_changes_between_members_as_percent_of_their_mean_size": 9.9}}}, {"quantity": "the saddle point's enthalpy over the separate reactants at 298 K, in kJ/mol", "methods_and_checks": ["Single points, in Gaussian bases, on PBE0-D3(BJ) structures, with shared vibrational and spin–orbit terms. CCSD(T) is in a triple-zeta basis, with MP2's correction to quadruple zeta. A member may never have been made. The check that follows covers only the members that are marked as within it. A check on 9 measured activation energies (of β-hydride elimination from alkyls of B, Al and Ga, and of the decay of SiH4, Si2H6 and GeH4) missed its marks, as only 5 gave a saddle in PBE0. With ωB97M-V added for such saddles, 9 of the same cases give one, and ωB97M-V is off by a mean of 10 kJ/mol (6.3%), and most on Si2H6, whose saddle lies under its products. Its changes between like molecules are 83% off, and too few are clear for a verdict. Any complex of the two reactants isn't calculated here. Where a Lewis acid meets a base such as NH3 or H2O, the barrier from their complex can be higher by 100 kJ/mol or more."], "members": [{"member": "HF, which leaves F on the centre and gives H–OMe", "note": "The saddle lies below the separate reactants, which first bind to each other. In enthalpy the saddle lies below the separate products, so parting those takes more than this barrier.", "ωB97M-V": -50.6, "PBE0-D3(BJ)": -53.0, "r²SCAN-D4": -59.0, "ωB97M(2)": -46.5, "CCSD(T)": -50.9}, {"member": "NH3, which leaves NH2 on the centre and gives H–OMe", "note": "The saddle lies below the separate reactants, which first bind to each other. In enthalpy the saddle lies below the separate products, so parting those takes more than this barrier.", "ωB97M-V": -9.0, "PBE0-D3(BJ)": -17.4, "r²SCAN-D4": -17.5, "ωB97M(2)": -7.2, "CCSD(T)": -15.2}, {"member": "H2O, which leaves OH on the centre and gives H–OMe", "note": "The saddle lies below the separate reactants, which first bind to each other. In enthalpy the saddle lies below the separate products, so parting those takes more than this barrier.", "ωB97M-V": -23.7, "PBE0-D3(BJ)": -28.4, "r²SCAN-D4": -31.9, "ωB97M(2)": -21.4, "CCSD(T)": -29.0}, {"member": "H2S, which leaves SH on the centre and gives H–OMe", "note": "The saddle lies below the separate reactants, which first bind to each other.", "ωB97M-V": -18.5, "PBE0-D3(BJ)": -32.0, "r²SCAN-D4": -33.9, "ωB97M(2)": -17.3, "CCSD(T)": -20.9}], "agreement": {"margin": 4.0, "all methods": {"on_each_member's_sign": {"agree": 4, "disagree": 0}, "on_each_pair's_order": {"agree": 5, "disagree": 0, "too_close_to_tell": 1}}, "PBE0-D3(BJ) against ωB97M-V": {"on_each_member's_sign": {"agree": 4, "disagree": 0}, "on_each_pair's_order": {"agree": 5, "disagree": 0, "too_close_to_tell": 1}, "mean_difference": -7.25, "mean_absolute_difference_as_percent_of_the_mean_size": 28.5, "mean_absolute_difference_in_changes_between_members_as_percent_of_their_mean_size": 28.5}, "r²SCAN-D4 against ωB97M-V": {"on_each_member's_sign": {"agree": 4, "disagree": 0}, "on_each_pair's_order": {"agree": 5, "disagree": 0, "too_close_to_tell": 1}, "mean_difference": -10.1, "mean_absolute_difference_as_percent_of_the_mean_size": 39.8, "mean_absolute_difference_in_changes_between_members_as_percent_of_their_mean_size": 16.7}, "ωB97M(2) against ωB97M-V": {"on_each_member's_sign": {"agree": 4, "disagree": 0}, "on_each_pair's_order": {"agree": 6, "disagree": 0}, "mean_difference": 2.35, "mean_absolute_difference_as_percent_of_the_mean_size": 9.2, "mean_absolute_difference_in_changes_between_members_as_percent_of_their_mean_size": 7.1}, "CCSD(T) against ωB97M-V": {"on_each_member's_sign": {"agree": 4, "disagree": 0}, "on_each_pair's_order": {"agree": 6, "disagree": 0}, "mean_difference": -3.55, "mean_absolute_difference_as_percent_of_the_mean_size": 13.9, "mean_absolute_difference_in_changes_between_members_as_percent_of_their_mean_size": 15.8}}}]}